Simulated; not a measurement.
{"formula": "BaSr2WN4", "space_group": "Pmn2_1", "property": "band gap", "method": {"name": "HSE06, without phonons or spin–orbit coupling, but for the values that name the coupling", "program": "dft", "known_error": "In our tests on 150 semiconductors to which it gave 1 to 4 eV, HSE06 missed the measured gap by 0.3 eV on average, and was up to about 1 eV too narrow in ionic ones."}, "notes": ["The change that spin–orbit coupling makes to the gap is from HSE06 made self-consistent with it.", "Coordinates of k are in the reciprocal axes of the conventional cell."], "structure": {"cell": {"a": 8.154, "b": 6.756, "c": 5.914}, "sites": [["Ba", "2a", 0, 0.1471, 0], ["Sr", "4b", 0.244, 0.3247, 0.493], ["W", "2a", 0, 0.8125, 0.469], ["N", "2a", 0, 0.0871, 0.5277], ["N", "2a", 0, 0.794, 0.155], ["N", "4b", 0.1941, 0.6885, 0.5704]], "relaxed_in": "r²SCAN", "starting_structure": "a calculated one from the Alexandria database"}, "values": {"band_gap_eV": 3.1, "gap_type": "indirect", "valence_top_at": "zone-boundary point k = (0, 0.5, 0)", "conduction_bottom_at": "Γ", "least_direct_gap_eV": 3.15, "least_direct_gap_at": "Γ", "band_gap_with_spin_orbit_eV": 3.1, "gap_type_with_spin_orbit": "indirect, but nearly direct", "least_direct_gap_with_spin_orbit_eV": 3.13}, "ground_state": {"method": "r²SCAN", "program": "dft", "energy_above_hull_meV_per_atom": 82, "band_gap_eV": 2.47, "band_gap_with_spin_orbit_eV": 2.47, "magnetic_order": "none"}, "notes_on_the_results": {"notes": ["The remaining notes are on the crystal's structure and ground state.", "The crystal lies 82 meV per atom above another structure of this formula, one built by analogy with a form of BaCa₂WN₄, in space group Pbca."]}, "run_times": {"this_property": ["HSE06 single point with band energies, 2 runs (16 atoms): 13 s (18 k-points, bands at 1 k-point) and 31 s (36 k-points, bands at 6 k-points) on 16 vCPUs (AMD EPYC).", "HSE06+SOC single point with band energies (16 atoms, 18 k-points, bands at 1 k-point): 61 s on 16 vCPUs (AMD EPYC).", "Together these used 28 vCPU-minutes."]}}